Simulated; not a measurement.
{"formula": "La2Ga3Si", "space_group": "Fmmm", "property": "plasma frequency and Fermi velocity", "method": {"name": "r²SCAN", "program": "The DFT code and BoltzTraP2 26.3.1", "known_error": "In our tests on 28 metals, its plasma frequencies missed the measured ones by 13% in the median and were mostly too high, most of all in the magnets Fe and FeSn, at 1.7 and 2.6 times the measured."}, "notes": ["BoltzTraP2 interpolated the bands from 2293 irreducible k-points. The sums over the Fermi surface are at 300 K, without spin–orbit coupling. The plasma frequency is Drude's, unscreened. All electrons are taken to have one mean free path λ, which isn't calculated. Correlations that make electrons heavier are left out."], "structure": {"cell": {"a": 8.439, "b": 9.001, "c": 14.631}, "sites": [["La", "8f", 0.25, 0.25, 0.25], ["La", "8h", 0, 0.2473, 0], ["Ga", "8i", 0, 0, 0.3324], ["Ga", "16n", 0.2489, 0, 0.084], ["Si", "8i", 0, 0, 0.167]], "relaxed_in": "r²SCAN", "starting_structure": "a calculated one from the Alexandria database"}, "values": {"plasma_frequency_eV": 3.42, "rms_fermi_velocity_1e5_m_per_s": 5.37, "resistivity_times_mean_free_path_1e-16_ohm_m2": 23.3, "lowest_plasma_frequency_eV": 3.03, "highest_plasma_frequency_eV": 3.61, "resistivity_times_mean_free_path_along_best_axis_1e-16_ohm_m2": 21.0, "resistivity_times_mean_free_path_along_worst_axis_1e-16_ohm_m2": 29.5}, "ground_state": {"method": "r²SCAN", "program": "dft", "energy_above_hull_meV_per_atom": 0, "magnetic_order": "none"}, "notes_on_the_results": {"notes": ["The plasma frequency is 3.61 eV along a, 3.60 along c and 3.03 along b, with a root mean square of 3.42. On their own k-mesh, these sums have 0.36 states per eV and atom at the Fermi level.", "The resistivity times λ is 21.0 × 10⁻¹⁶ Ω m² along c, 21.2 along a and 29.5 along b, with a harmonic mean of 23.3."]}, "run_times": {"this_property": ["r²SCAN single point with band energies, 9 runs (12 atoms, 189 k-points): from 12 s (bands at 152 k-points) to 3.4 min (bands at 2,293 k-points) on 16 vCPUs, summing to 7.9 min.", "BoltzTraP2, band interpolation and Boltzmann transport, 5 runs (12 atoms, 5 bands): from 2 s (62 irreducible k-points) to 26 s (2,293 irreducible k-points) on 4 vCPUs (AMD EPYC), summing to 43 s.", "Together these used 2.2 vCPU-hours."]}}